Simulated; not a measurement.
{"formula": "C13H17NO2Se", "space_group": "P-1", "property": "refractive index and optical absorption", "method": {"name": "r²SCAN+rVV10 by independent particles, moved to HSE06's gap, without excitons, local fields, phonons or spin–orbit coupling", "program": "dft", "known_error": "In our tests on three crystals of molecules or rare-gas atoms the refractive index was 6 to 9% too high, partly because their relaxed cells are denser than the measured ones."}, "notes": ["Local fields, which are strong in a molecule or a molecular ion, would lower the index most along its bonds, and can halve the birefringence, though they hardly changed a carbonate's.", "The onsets rest on HSE06's gap, which is too narrow in such crystals, and leave out excitons, which lower a real edge and so take back much of that error, or reverse it. In our two tests, that gap lay 0.3 and 0.4 eV above the measured edge of absorption.", "Coordinates of k are in the reciprocal axes of the conventional cell.", "The remaining notes are on the crystal's structure and ground state.", "In a crystal of molecules, the gap in r²SCAN+rVV10 was typically 35 to 45% narrower than by G₀W₀ in our tests."], "caution": "The crystal's structure or ground state is in some doubt; see the notes after the results.", "structure": {"cell": {"a": 8.604, "b": 9.144, "c": 9.797, "alpha": 105.63, "beta": 107.25, "gamma": 108.01}, "sites": [["C", "2i", -0.0124, 0.2177, 0.2234], ["C", "2i", 0.0342, 0.0782, 0.258], ["C", "2i", 0.1053, 0.2278, 0.8477], ["C", "2i", 0.1311, 0.3895, 0.3436], ["C", "2i", 0.1957, 0.8051, 0.776], ["C", "2i", 0.2131, 0.5324, 0.0015], ["C", "2i", 0.2205, 0.101, 0.267], ["C", "2i", 0.2372, 0.3848, 0.9822], ["C", "2i", 0.3418, 0.6834, 0.1217], ["C", "2i", 0.3923, 0.3915, 0.0892], ["C", "2i", 0.4743, 0.792, 0.5744], ["C", "2i", 0.4791, 0.4572, 0.791], ["C", "2i", 0.4974, 0.6894, 0.2246], ["H", "2i", 0.0185, 0.7934, 0.8926], ["H", "2i", 0.0328, 0.0818, 0.3702], ["H", "2i", 0.0923, 0.4869, 0.3224], ["H", "2i", 0.0924, 0.5263, 0.9194], ["H", "2i", 0.1586, 0.0864, 0.9693], ["H", "2i", 0.1449, 0.3999, 0.461], ["H", "2i", 0.1923, 0.8008, 0.6625], ["H", "2i", 0.2275, 0.7037, 0.7954], ["H", "2i", 0.262, 0.4141, 0.34], ["H", "2i", 0.3039, 0.924, 0.8655], ["H", "2i", 0.3205, 0.7964, 0.1339], ["H", "2i", 0.3558, 0.4513, 0.7126], ["H", "2i", 0.3894, 0.7296, 0.4505], ["H", "2i", 0.4172, 0.2803, 0.0745], ["H", "2i", 0.3988, 0.1928, 0.6832], ["H", "2i", 0.4322, 0.7149, 0.6357], ["H", "2i", 0.472, 0.9131, 0.6232], ["O", "2i", 0.2513, 0.0537, 0.1533], ["O", "2i", 0.3468, 0.1834, 0.4109], ["N", "2i", 0.0946, 0.0848, 0.8624], ["Se", "2i", 0.0344, 0.7717, 0.3337]], "relaxed_in": "r²SCAN+rVV10", "starting_structure": "a measured one from the Crystallography Open Database"}, "values": {"refractive_index_at_long_wavelengths": 1.76, "electronic_permittivity": 3.11, "refractive_index_at_589_nm": 1.82, "refractive_index_at_589_nm_by_polarisation": {"at 32° from a": 1.63, "at 11° from b": 1.85, "at 49° from c": 1.98}, "birefringence_at_long_wavelengths": 0.281, "birefringence_at_589_nm": 0.349, "abbe_number": 15, "onset_of_direct_absorption_at_1_per_μm_eV": 3.1, "onset_above_band_gap_eV": 0.13, "onset_of_direct_absorption_at_10_per_μm_eV": 3.64, "direct_absorption_at_589_nm_per_μm": 0, "efficiency_of_an_ideal_solar_cell_0.5_μm_thick_by_direct_absorption_percent": 2.5}, "ground_state": {"method": "r²SCAN+rVV10", "program": "dft", "energy_above_hull_meV_per_atom": 154, "magnetic_order": "none"}, "notes_on_the_results": {"notes": ["Every transition is moved up by 0.79 eV, which makes the least direct gap 3.01 eV, as in HSE06. The band gap in HSE06 is 2.97 eV, and without phonons nothing is absorbed between the two.", "The transition across r²SCAN+rVV10's least direct gap, at a point near k = (−0.1, 0.03, 0.32), is weak: its Kane energy 2|p|²/m is 0.01 eV, as a mean over polarisations. The first transition at that point whose mean Kane energy is 1 eV or more lies 1.73 eV higher.", "Some polarisation reaches 1 per μm at 3.03 eV, and each has done so by 3.81 eV. But they don't all reach it at once until 4.42 eV.", "Up to 10 eV, the mean ε₂, smoothed by 0.1 eV, has 5 peaks, of which the lowest in energy and the most prominent are 2.5 at 3.8 eV, 3.2 at 4.8 eV, 2.8 at 6.1 eV and 1.6 at 7.6 eV.", "Sunlight (AM1.5G) offers 2.0 mA/cm² above the band gap of 2.97 eV, of which a film 500 nm thick on a mirror, with no reflection at its front, absorbs 1.0. With only the radiative loss of a perfect absorber with that gap, a film's efficiency would be 2.5%.", "The remaining notes are on the crystal's structure and ground state.", "The crystal's relaxation moved far from the starting structure.", "Its volume ends 8% smaller than in the measured structure from which it began. The calculation leaves out thermal and zero-point expansion."]}, "run_times": {"this_property": ["HSE06 single point with band energies (68 atoms, 18 k-points, bands at 7 k-points): 67 s on 32 vCPUs (Intel Xeon).", "r²SCAN+rVV10 single point with independent-particle optics (68 atoms, 36 k-points, 261 bands, k·p interpolation between the k-points): 58 s on 16 vCPUs (Intel Xeon).", "r²SCAN+rVV10 single point with independent-particle optics (68 atoms, 36 k-points, 1 k-point for the optics, 87 empty bands): 44 s on 16 vCPUs (Intel Xeon).", "Together these used 63 vCPU-minutes."]}}